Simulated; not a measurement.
{"formula": "ZnAlSbTe", "space_group": "R3m", "property": "point defect", "of": {"defect": "N on Te's site"}, "method": {"name": "r²SCAN+rVV10 supercell at one k-point, searched from several starting structures in PBEsol, corrected for its size, and set against HSE06's band edges", "program": "VASP 6.6.1, with our DFT code for the band edges and the permittivity, and pydefect 0.10.1 for the correction", "known_error": "Twenty-four acceptors' levels were 0.26 eV from measured ones on average, and mostly too deep; formation energies were 0.5 eV off for Schottky and Frenkel pairs, nearly all in halides, and a like calculation of neutral oxygen vacancies was 0.8 eV off."}, "notes": ["Charges from +1 to −1 were calculated, in a supercell of 48 atoms whose images lie 11.5 Å apart. There, at one mean-value k-point, away from Γ, VASP relaxed ten defect structures with PBEsol, and then, with r²SCAN+rVV10, the best at each charge that the defect held. A relaxation stops, often at its first step in the second functional, once it is predicted to gain under 4 meV more in the first or 8 meV in the second, and that gain is counted. One that runs out of steps may have up to 50 meV left. The size correction (after Kumagai and Oba) uses a static permittivity of 11.0 to 11.2 by axis.", "N₂ is taken as no richer than at 1000 K and 1 bar, and all else is at 0 K.", "Only the nearest neighbours are listed, so longer bonds may be left out.", "The remaining notes are on the crystal's structure and ground state.", "The gap in r²SCAN+rVV10 is typically 20 to 30% too narrow, by our tests.", "With spin–orbit coupling a gap in r²SCAN+rVV10 is usually too narrow, so it needn't be nearer the real one than the gap without."], "caution": "Some of these results are doubtful; see the notes after them.", "values": {"host_band_gap_eV": 2.05, "stable_charges": [0, -1], "transition_levels": [{"charges": "0/-1", "above_valence_band_eV": 0.05, "below_conduction_band_eV": 2.0, "kind": "shallow acceptor"}], "formation_energy_with_fermi_level_at_valence_band_top_eV": {"0": 3.83, "-1": 3.88}, "formation_energy_with_fermi_level_in_mid_gap_eV": 2.86, "growth_for_these_energies": {"favours_the_defect": "most", "chemical_potentials_from_elements_at_0_K_eV": {"N": -2.94, "Te": -1.02}, "in_equilibrium_with": ["the phases into which the crystal would decompose, in its place", "solid AlSb from the Materials Project", "solid ZnTe from the Materials Project", "solid AlN from the Materials Project", "solid ZnSb from the Materials Project"]}}, "structure": {"cell": {"a": 4.33, "c": 21.197}, "sites": [["Zn", "3a", 0, 0, 0], ["Al", "3a", 0, 0, 0.4969], ["Sb", "3a", 0, 0, 0.1229], ["Te", "3a", 0, 0, 0.6225]], "relaxed_in": "r²SCAN+rVV10", "starting_structure": "a calculated one from the Alexandria database"}, "ground_state": {"method": "r²SCAN+rVV10", "program": "our DFT code", "energy_above_hull_meV_per_atom": 9, "magnetic_order": "none"}, "notes_on_the_results": {"notes": ["Aligned by the mean electrostatic potential, HSE06's valence-band top lies 0.22 eV below r²SCAN+rVV10's, and its conduction-band bottom 0.21 eV above r²SCAN+rVV10's, whose gap is 1.63 eV with the supercell's settings. These values leave out spin–orbit coupling, which narrows the ground state's gap by 0.22 eV. Unless it is said below, a deep level stays put while those edges move, so its depth changes by that edge's shift.", "The level (0/−1) is shallow: no deeper state of its hole was found by a search that began in PBEsol, and a hydrogen-like model with a calculated band mass of 0.49 free-electron masses binds it by roughly 0.054 eV.", "At a charge of −1, it has 1 Al at 1.89 Å and 3 Zn at 2.03 Å, where Te had 1 Al at 2.66 Å and 3 Zn at 2.67 Å.", "These energies put the crystal 9 meV per atom above its competing phases of other formulas, which is within the functional's error, so it is taken as level with them, which narrows the chemical potentials' range or fixes them.", "With the Fermi level at the valence-band top, the formation energy is 5.73 eV at a charge of +1. By these runs that charge is never stable, and in a larger cell the defect may not keep it."]}, "run_times": {"this_property": ["Our DFT code, r²SCAN single point, 2 runs (4 atoms): 4 s (108 k-points) and 7 s (392 k-points) on 4 vCPUs (Intel Xeon 6975P-C).", "Our DFT code, r²SCAN single point with band energies, 3 runs (4 atoms): from 6 s (196 k-points, bands at 4 k-points) to 7 s (108 k-points, bands at 9 k-points) on 4 vCPUs, summing to 20 s.", "Our DFT code, HSE06 single point (4 atoms, 108 k-points): 27 s on 16 vCPUs (AMD EPYC).", "Our DFT code, r²SCAN DFPT Γ-point phonons, permittivity and Born charges with their ground state (4 atoms, 196 k-points, further k-points of its own for the field's response): 30 s on 16 vCPUs (AMD EPYC).", "pydefect, finite-size charge corrections, 9 runs: 2 s each on 4 vCPUs (AMD EPYC), summing to 18 s.", "Its runs, timed or not, include those on the perfect crystal, and any on an element, but not those behind its hull of competing phases."]}}